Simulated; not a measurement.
{"formula": "IrSn2", "space_group": "Fm-3m", "property": "relaxed structure and ground state", "method": {"name": "LDA", "program": "dft", "in_general": "The crystal is relaxed with density functional theory in a plane-wave PAW code, using LDA, the local density approximation, with spin. DFT starts from a learned potential's guess (PET-MAD or PET-OMat) where that lies near the starting structure, and from the starting structure too where the guess goes far. A few collinear magnetic orders are tried wherever a moment survives, and the relaxation keeps the starting symmetry unless such an order lowers it. All this is at 0 K, for perfectly ordered crystals, without zero-point energy, spin–orbit coupling, a Hubbard U or long-range dispersion forces.", "caveats": ["Its PAW files were made for PBE, and in tests two programs' LDA formation energies typically differed by 0.01 eV per atom, and by 0.02 in oxides."]}, "values": {"volume_Å3_per_atom": 20.87, "density_g_per_cm3": 11.4, "formation_energy_eV_per_atom": -0.298, "band_gap_eV": 0.0, "magnetic_order": "none"}, "structure": {"cell": {"a": 6.303}, "sites": [["Ir", "4a", 0, 0, 0], ["Sn", "8c", 0.25, 0.25, 0.25]], "relaxed_in": "LDA", "starting_structure": "a measured one from the Crystallography Open Database", "before_relaxation": {"space_group": "Fm-3m", "cell": {"a": 6.338}, "sites": [["Ir", "4a", 0, 0, 0], ["Sn", "8c", 0.25, 0.25, 0.25]]}}, "measured": ["Measured at an unlisted temperature: a = 6.338 Å (Wyckoff, Crystal Structures, volume 1, 1963; COD 9009019). The relaxed volume is 1.6% smaller."], "notes_on_the_results": {"notes": ["Relaxed IrSn₂: space group Fm-3m, 3 atoms in the primitive cell, 20.87 Å³ per atom, 11.40 g/cm³", "Neighbours: Ir has 8 Sn at 2.73 Å [cube]. Sn has 4 Ir at 2.73 Å and 6 Sn at 3.15 Å.", "Formation energy: −0.298 eV per atom, from fcc Ir (space group Fm-3m) and white Sn (space group I4_1/amd; LDA puts this form 18 meV per atom lower than grey Sn).", "Magnetism: no moments. No lower state came from starting with parallel spins.", "Band gap (LDA): none, so it is a metal. The density of states at the Fermi level, averaged over about 0.1 eV, is 0.44 per eV per atom."]}, "run_times": {"this_calculation": ["LDA single point, 4 runs (3 atoms): from 4 s (5×5×5 k-mesh, spin-polarised) to 10 s (8×8×8 k-mesh, spin-polarised, light settings) on 4 vCPUs (Intel Xeon), summing to 22 s.", "LDA relaxation, 2 runs (3 atoms, 4 steps): 5 s (9×9×9 k-mesh) and 9 s (15×15×15 k-mesh) on 4 vCPUs (Intel Xeon).", "LDA single point with band energies (3 atoms, 9×9×9 k-mesh, bands at 132 k-points): 5 s on 4 vCPUs (Intel Xeon).", "Together these used 2.7 vCPU-minutes."]}}